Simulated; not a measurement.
{"subject": "Diffusion of one Mo adatom on W(110) with Pt in a quarter of its top layer", "series": ["Adatoms on W(110) with Pt in a quarter of its top layer, in which the adatom changes", "Mo adatoms on W(110), with a solute in a quarter of its top layer, in which the solute changes"], "substrate": "The cell has Pt₄W₆₀ and one adatom, in 10.95 × 10.95 Å at 109°, and is 22.2 Å high. It was cut from the bcc crystal (a = 3.162 Å in r²SCAN+rVV10), with close-packed rows along x, and its lowest 32 atoms are held. The added element's arrangement is a chosen model, p(2×2), and wasn't compared with others, such as mixed, clustered or misfitted ones. The clean slab was relaxed in each semilocal method, also from one random shake, which found nothing lower by over 0.02 eV. No other reconstruction was tried, whatever the real face does.", "method": {"r²SCAN+rVV10": "Plane-wave PAW in the DFT code, with a cutoff of 570 eV (the middle of a smooth one), 3 × 3 k-points centred on Γ, Gaussian smearing of 0.15 eV extrapolated to zero, and a dipole correction. Spin is collinear, with a free moment. Each site and saddle is converged to 0.03 eV/Å on DFT's own forces, and each saddle's DFT curvature along its path is negative or nearly zero, unless a doubt says otherwise. Forces had an SCF tolerance of 1e-6 eV an atom, which is looser than the default. Each energy had the default, and the program's search for lower electronic states.", "PBEsol": "Converged in the same way at its own lattice constant (-0.2%), with a cutoff of 420 eV. Its points began at r²SCAN+rVV10's, and it had no search of its own for other sites or paths.", "RPBE": "Converged in the same way at its own lattice constant (+1.1%), with a cutoff of 420 eV. Its points began at r²SCAN+rVV10's, and it had no search of its own for other sites or paths.", "search": "The learned potential PET-MAD-S v1.6.0 and then PET-OMAD-S v1.0.0, corrected to this case's 32 r²SCAN+rVV10 points, proposed the structures. From 14 unlike places it found 2 sites and traced 5 paths between sites, and 6 exchanges with one surface atom, of which DFT followed the lowest if it came within about 0.6 eV of the hops. Every energy here is DFT's, but which sites a saddle joins, and the stability of each point in other directions, rest on that corrected potential.", "left_out": "The energies have no zero-point or thermal part, and no spin–orbit coupling. The cell is neutral, and the surface has no defects but those named."}, "known_errors": ["No measurement on a strained, capped, alloyed or partly covered metal was compared. Against 87 measured barriers on flat faces, mostly of metals, r²SCAN+rVV10's median error is 26% (0.08 eV), more often too high than too low, which misses our mark of 20%. Between cases that share an adatom or a substrate and differ by over 0.1 eV, it has the right order in 169 of 186 pairs, with a mean error of 47% of the mean difference. The measurements have errors too, and those of different laboratories sometimes differ severalfold. On the 67 that all three have, the median errors are 25% in r²SCAN+rVV10, 26% in PBEsol and 19% in RPBE.", "Against 26 measured adsorption energies of metal atoms, nearly all on metals, r²SCAN+rVV10's median error is 26% (0.53 eV; always guessing the measured median gives 15%), and it binds too strongly in 21. That misses our mark of 10%.", "A harder search from other starts, begun on another potential, was made for 24 random cases of this sort. It changed none of 31 barriers by over 0.03 eV, and 2 more had a value in only one of the searches. Rearranged structures are only met by chance, and it met one over 0.1 eV below the usual search's lowest in 1 of those cases. In one its lowest site was 1.6 eV (20%) higher.", "In 15 random cases on flat metals, two more layers with a finer k-mesh and more vacuum changed barriers by a mean of 0.01 eV (2% of their mean size) and at most 0.03 eV, and adsorption energies by a mean of 0.04 eV (1% or less of their mean size) and at most 0.14 eV. In 1 case the larger cell gave no barrier. In one more the two cells' lowest sites were unlike structures, 2.8 eV apart.", "In 11 random cases on flat metals, a wider cell changed barriers by a mean of 0.01 eV (3% of their mean size) and at most 0.07 eV, and adsorption energies by a mean of 0.04 eV (1% of their mean size) and at most 0.11 eV. In one more the two cells' lowest sites were unlike structures, 1.1 eV apart."], "meanings": "An adsorption energy is from the clean slab and the free atom, and is negative where the atom binds. A barrier for hopping is the highest saddle on the lowest route that was found from the adatom's lowest site to a copy of it, less that site's energy. A structure counts as rearranged, and not as a site, if an atom of the slab has left its place, or if the adatom lies over 2 Å below where it would touch the slab from above (by covalent radii). In an exchange the adatom takes a surface atom's place, and that atom becomes the adatom. Its barrier also counts from the lowest site.", "energies_eV": {"barrier for hopping, in the easiest direction": {"r²SCAN+rVV10": 1.172, "PBEsol": 1.239, "RPBE": 1.178}, "barrier for exchange with a surface atom": {"r²SCAN+rVV10": 1.168, "PBEsol": 1.154, "RPBE": 0.939}, "adsorption energy": {"r²SCAN+rVV10": -5.235, "PBEsol": -6.313, "RPBE": -5.042}, "energy after an exchange, from the adatom's lowest site": {"r²SCAN+rVV10": -1.223}}, "agreement_between_methods": ["The barrier for hopping spans 0.067 eV among these 3 methods, or 6% of their mean size.", "The adsorption energy spans 1.271 eV among these 3 methods, or 23% of their mean size.", "Of the easiest hop and exchange, exchange is lower in PBEsol and RPBE, while the two lie within 0.02 eV in r²SCAN+rVV10.", "They agree on the sign of each energy that more than one of them gives."], "rates_per_second": {"about": "At 25, 100, 250 and 400 °C, for crossing one copy of that saddle from the site that its barrier counts from, by transition-state theory with no tunnelling or recrossing. Every method takes r²SCAN+rVV10's prefactors, which treat the adatom alone, on a held slab, as a quantum harmonic oscillator. The prefactors haven't been checked against measurements, and an error of 0.1 eV in a barrier changes a rate 49-fold at 25 °C and 5.6-fold at 400 °C.", "hopping, in the easiest direction": {"prefactor": "2.9e12, 2.9e12, 2.9e12, 2.9e12 (from vibrations of 3.0, 5.1 and 6.9 THz at the site, and 4.9 and 7.5 THz across the saddle)", "r²SCAN+rVV10": "4.5e-8, 4.3e-4, 1.5e1, 4.9e3", "PBEsol": "3.3e-9, 5.3e-5, 3.4e0, 1.5e3", "RPBE": "3.5e-8, 3.6e-4, 1.3e1, 4.4e3", "fastest_over_slowest": "14, 8, 4.4, 3.2"}, "exchange with a surface atom": {"prefactor": "2.9e12, 2.9e12, 2.9e12, 2.9e12 (assumed to be that for hopping in the easiest direction, so these rates may be tenfold off or more)", "r²SCAN+rVV10": "5.2e-8, 4.9e-4, 1.6e1, 5.2e3", "PBEsol": "9.0e-8, 7.5e-4, 2.2e1, 6.6e3", "RPBE": "3.9e-4, 6.0e-1, 2.6e3, 2.7e5", "fastest_over_slowest": "7.4e3, 1.2e3, 1.6e2, 52"}}, "routes_in_r²SCAN+rVV10": {"barrier for hopping, in the easiest direction": "Routes of this height span the whole plane. On the corrected potential one of them has 2 moves, of 2.6 and 2.8 Å, and advances by (5.5, 0.0) Å.", "barrier for exchange with a surface atom": "On the corrected potential the Pt atom that is pushed out ends 3.3 Å from where the adatom was."}, "sites_and_saddles_in_r²SCAN+rVV10": {"lowest site": {"place": "a long bridge (the lattice's own site)", "nearest_neighbours_A": "1 W at 2.43, 1 Pt at 2.49, 2 W at 2.61", "height_over_the_clean_slab's_outermost_atom_A": 1.66, "most_displaced_atom_of_the_slab": "Pt, by 0.41 Å", "adatom's_Bader_charge_e": 0.12, "adatom's_Hirshfeld_moment_muB": 0.0, "change_in_the_work_function_eV": -0.49, "atoms_around_the_adatom_A": "Mo 0.00 0.00 0.00; W 1.02 1.44 -1.68; Pt -1.16 -1.64 -1.47; W -1.72 1.18 -1.57; W 1.69 -1.23 -1.57; W -0.04 -0.06 -3.78"}, "saddle of the hop": {"energy_over_the_lowest_site_eV": 1.172, "place": "a short bridge", "nearest_neighbours_A": "1 W at 2.29, 1 Pt at 2.44", "height_over_the_clean_slab's_outermost_atom_A": 1.84, "most_displaced_atom_of_the_slab": "Pt, by 0.35 Å", "adatom's_Bader_charge_e": 0.23, "adatom's_Hirshfeld_moment_muB": 0.0, "change_in_the_work_function_eV": -0.53, "adatom's_rough_share_of_the_motion_along_the_path": 0.86, "atoms_around_the_adatom_A": "Mo 0.00 0.00 0.00; W -0.59 1.33 -1.77; Pt 0.42 -1.59 -1.80; W 2.13 1.31 -1.79; W -2.25 -1.16 -1.76; W 3.14 -1.18 -1.81; W -3.36 1.33 -1.85; W 1.22 0.06 -3.97"}, "saddle of the exchange": {"energy_over_the_lowest_site_eV": 1.168, "nearest_neighbours_A": "1 W at 2.43, 1 Pt at 2.53, 2 W at 2.55", "height_over_the_clean_slab's_outermost_atom_A": 1.42, "most_displaced_atom_of_the_slab": "Pt, by 1.73 Å, with its neighbours 1 Mo at 2.53, 2 W at 2.57, 1 W at 2.62 Å", "adatom's_Bader_charge_e": 0.09, "adatom's_Hirshfeld_moment_muB": 0.0, "change_in_the_work_function_eV": -0.18, "adatom's_rough_share_of_the_motion_along_the_path": 0.37, "atoms_around_the_adatom_A": "Mo 0.00 0.00 0.00; W -1.11 -1.57 -1.49; Pt 1.46 2.06 -0.08; W -1.80 1.16 -1.38; W 1.70 -1.31 -1.38; W -0.07 -0.10 -3.56; W -0.02 3.67 -1.43; W 3.47 1.20 -1.43"}, "end of the exchange": {"energy_over_the_lowest_site_eV": -1.223, "nearest_neighbours_A": "1 Pt at 2.54, 2 W at 2.63, 1 W at 2.70, 2 W at 2.71, 1 W at 2.81, 1 W at 3.09, 2 W at 3.13", "height_over_the_clean_slab's_outermost_atom_A": 0.08, "most_displaced_atom_of_the_slab": "Pt, by 2.51 Å, with its neighbours 1 W at 2.52, 1 Mo at 2.54, 2 W at 2.80 Å", "place": "in the place of the atom that it pushed out", "adatom's_Bader_charge_e": 0.21, "adatom's_Hirshfeld_moment_muB": 0.0, "change_in_the_work_function_eV": -0.14, "atoms_around_the_adatom_A": "Mo 0.00 0.00 0.00; Pt 1.05 1.48 1.78; W 0.92 -2.47 -0.09; W -2.63 0.04 -0.08; W -0.85 -1.20 -2.26; W -0.77 2.60 -0.03; W 2.71 0.14 -0.03; W 1.00 1.42 -2.20; W -1.78 -2.52 -0.11; W -1.71 1.38 -2.22; W 1.88 -1.15 -2.22; W 2.02 2.86 -0.09"}, "other site 1": {"energy_over_the_lowest_site_eV": 0.121, "place": "a long bridge (the lattice's own site)", "nearest_neighbours_A": "2 W at 2.38", "height_over_the_clean_slab's_outermost_atom_A": 1.83, "most_displaced_atom_of_the_slab": "Pt, by 0.17 Å", "adatom's_Bader_charge_e": 0.09, "adatom's_Hirshfeld_moment_muB": 0.0, "change_in_the_work_function_eV": -0.5, "atoms_around_the_adatom_A": "Mo 0.00 0.00 0.00; W 0.78 1.37 -1.79; W -1.03 -1.19 -1.79; Pt 1.76 -1.25 -1.68; W -1.95 1.38 -1.80; W -0.11 0.08 -3.98"}}, "clean_surface": {"work_function_eV": {"r²SCAN+rVV10": 4.91, "PBEsol": 4.87, "RPBE": 4.64}, "top_layer's_d_band_centre_from_the_Fermi_level_eV": {"r²SCAN+rVV10": {"Pt": -3.14, "W": -0.11}}}, "free_atom": {"moment_muB": {"r²SCAN+rVV10": 6.0, "PBEsol": 6.0, "RPBE": 6.0}}, "run_times": ["r²SCAN+rVV10 relaxation of a bulk metal in the DFT code (1 atoms): 9 s on 8 vCPUs (AMD EPYC).", "r²SCAN+rVV10 relaxation of a clean slab (64 atoms): 638 s on 16 vCPUs (AMD EPYC).", "search for sites and paths on the learned potential PET-MAD-S v1.6.0 (65 atoms): 257 s on 8 vCPUs (Intel Xeon).", "r²SCAN+rVV10 single points that steer the search in the DFT code, 7 runs (65 atoms): 160 to 614 s each on 16 vCPUs (AMD EPYC, AMD EPYC 9R45, Intel Xeon, Intel Xeon 6975P-C).", "search for sites and paths on the learned potential PET-OMAD-S v1.0.0, corrected to the DFT points so far, 3 runs (65 atoms): 176 to 450 s each on 8 vCPUs (AMD EPYC, Intel Xeon).", "r²SCAN+rVV10 points that settle a minimum, and its search for lower states, in the DFT code, 3 runs (65 atoms): 621 to 996 s each on 16 vCPUs (AMD EPYC, Intel Xeon).", "r²SCAN+rVV10 points that settle a saddle, and its search for lower states, in the DFT code, 3 runs (65 atoms): 955 to 3,522 s each on 16 vCPUs (AMD EPYC 9R45, Intel Xeon).", "r²SCAN+rVV10 single point of a clean slab, with the search for lower states, in the DFT code (64 atoms): 1,454 s on 16 vCPUs (AMD EPYC 9755).", "r²SCAN+rVV10 states of a free atom in the DFT code (1 atoms): 34 s on 8 vCPUs (AMD EPYC).", "r²SCAN+rVV10 single points for the adatom's vibrations in the DFT code, 2 runs (65 atoms): 355 to 670 s each on 16 vCPUs (Intel Xeon).", "PBEsol relaxation of a bulk metal in the DFT code (1 atoms): 8 s on 8 vCPUs (AMD EPYC).", "PBEsol relaxation of a clean slab, 2 runs (64 atoms): 32 to 276 s each on 16 vCPUs (AMD EPYC, Intel Xeon).", "PBEsol single point of a clean slab, with the search for lower states, in the DFT code (64 atoms): 277 s on 16 vCPUs (Intel Xeon).", "PBEsol states of a free atom in the DFT code (1 atoms): 10 s on 8 vCPUs (AMD EPYC).", "PBEsol points that settle a minimum, and its search for lower states, in the DFT code, 2 runs (65 atoms): 344 to 463 s each on 16 vCPUs (Intel Xeon, Intel Xeon 6975P-C).", "PBEsol points that settle a saddle, and its search for lower states, in the DFT code, 3 runs (65 atoms): 420 to 883 s each on 16 vCPUs (AMD EPYC 9755, Intel Xeon).", "RPBE relaxation of a bulk metal in the DFT code (1 atoms): 7 s on 8 vCPUs (AMD EPYC).", "RPBE relaxation of a clean slab, 2 runs (64 atoms): 26 to 641 s each on 16 vCPUs (Intel Xeon, Intel Xeon Platinum 8488C).", "RPBE single point of a clean slab, with the search for lower states, in the DFT code (64 atoms): 253 s on 16 vCPUs (AMD EPYC).", "RPBE states of a free atom in the DFT code (1 atoms): 9 s on 8 vCPUs (AMD EPYC).", "RPBE points that settle a minimum, and its search for lower states, in the DFT code, 2 runs (65 atoms): 621 to 775 s each on 16 vCPUs (Intel Xeon, Intel Xeon Platinum 8488C).", "RPBE points that settle a saddle, and its search for lower states, in the DFT code, 3 runs (65 atoms): 522 to 1,307 s each on 16 vCPUs (AMD EPYC, Intel Xeon 6975P-C)."]}